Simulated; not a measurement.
{"step": "SiH2OC(CH3)(CHC(CH3)(O))* → SiHOC(CH3)(CHC(CH3)(O))* + H*", "face": "Pt(111)", "about": "Part of a network of reactions for the thermal atomic layer deposition of Pt on itself. The slab was cut from the crystal at rev-vdW-DF2's lattice (a = 3.954 Å), and is 6.8 Å thick, with its lowest 50% of atoms held. In rev-vdW-DF2's tests of this slab with Cl, CO and an adatom, a finer k-mesh than the energies' moved an energy of adsorption by up to 0.02 eV (1.5%), a wider cell (where the site was the same) by 0.03 eV (1.7%), and more held layers by 0.04 eV (2.7%), where the percentages are of those energies' mean size.", "method": "Plane-wave PAW DFT in our DFT code. rev-vdW-DF2 made the structures and vibrations, from starts that learned potentials proposed, and r²SCAN+rVV10, optB88-vdW and RPBE are single points on those structures. optB88-vdW is close kin to rev-vdW-DF2, so their agreement shows little, and RPBE has no dispersion, so it binds large fragments too weakly. A star marks what is adsorbed. Each fragment is alone in its cell on a clean face, where a film that grows is crowded and rough. Energies are electronic, with no zero-point energy unless they say so. The slab is Pt76, with its lowest 38 atoms held, in a cell of 1.29 nm² by 25 Å, with a dipole correction. Its k-mesh is 2×2 shifted for structures and 3×3 shifted for energies, which are extrapolated from a Gaussian smearing of 0.2 eV. Each energy had a search for lower electronic states. rev-vdW-DF2's also tested for a magnet, and the other methods have spin only where it found one. Wavenumbers are with the slab held still, so by the reduced mass the stretch of a bond to one of its atoms is too low, by up to about half where that atom is much the lighter. Reactants and products are each at their lowest found, and apart, from runs that aren't among those timed here. Atoms count as bonded within 1.22 times the sum of their covalent radii plus 0.1 Å, and hollows of different stacking aren't told apart.", "search": "The learned potential PET-MAD began 18 scans and 40 guesses with the bonds half made, and refined the lowest, which it also tried at 24 other places. Another learned potential climbed from 32 copies of the lowest tops. DFT tried 3 of the lowest paths, and a lower one may exist. Moves between sites and conformers are taken to be faster than the step. One calculator jumped between all these structures, which is the likely cause of any warning on its trajectory's energy.", "known_errors": ["Against 15 barriers of small molecules on Ru, Rh, Ir and NiAl, derived from measurements (three are those of functionals that match molecular beams, one of them RPBE), the mean absolute error was 0.41 eV (46% of the mean size) in rev-vdW-DF2, 0.50 (55%) in r²SCAN+rVV10, 0.35 (39%) in optB88-vdW and 0.16 (18%) in RPBE. On average rev-vdW-DF2 put the 7 from the gas 0.56 eV (77%) too low, the 5 splittings on the surface 0.29 eV (31%) too low and the 3 recombinations 0.28 eV (22%) too high. In rev-vdW-DF2, 29 differences between them of over 0.2 eV (0.87 on average) were 58% off, and 86% had the right sign. So rev-vdW-DF2 missed our pass mark (0.2 eV and 25%, with differences under 50% off and 85% right in sign). RPBE met it. Trends between faces are barely tested. No measured case had a halogen, a precursor or a large ligand, or was on Mo or a silicide.", "A random 162 steps were searched again on PET-MAD alone, about three times as hard and from another seed. In rev-vdW-DF2 its top was over 0.1 eV lower (about 14% of a typical barrier) in 24, and that much higher in 11. Only 10 of the lower ones were converged saddles that lead to the products, and those were at most 0.5 eV lower.", "As a test of the program alone, VASP made r²SCAN+rVV10 single points on the same structures for 1099 steps of smaller fragments without spin. Its barriers differed from our DFT code's by a mean 0.004 eV (0.6% of their mean size), and by at most 0.03."], "outcome": "The top is a saddle that was converged on DFT's forces, with a negative curvature along its mode. DFT relaxations from its two sides gave the structures before and after it. Those could stop at 0.05 eV/Å, so either may be a shelf and no true minimum. The saddle's mode hardly changes the reacting Si–H distance, so it's mainly another motion, such as a turn, a slide or an approach to the slab.", "top_above_the_reactants_eV": {"rev-vdW-DF2": 0.09, "r²SCAN+rVV10": 0.07, "optB88-vdW": 0.14, "RPBE": 0.13, "range": "0.07 eV, 65% of their mean size (0.07 eV without RPBE)"}, "reaction_energy_eV": {"rev-vdW-DF2": -1.13, "r²SCAN+rVV10": -1.31, "optB88-vdW": -0.97, "RPBE": -1.04, "range": "0.34 eV, 31% of their mean size (0.34 eV without RPBE)", "signs": "agree"}, "rates": {"about": "By transition-state theory, at kT/h over the highest in free energy of the top and the two sides, with no tunnelling, diffusion or count of equivalent paths. Where two fragments meet, a constant is per site, and is to be multiplied by both coverages. The adsorbate's atoms vibrate harmonically on a rigid slab, with imaginary modes and those under 50 cm⁻¹ raised to that, which understates the entropy of what is loosely bound.", "°C": [200, 300, 400], "forward": {"rev-vdW-DF2_zero_point_change_to_the_top_eV": -0.05, "rev-vdW-DF2_prefactor_over_the_top_at_300_°C_per_s": "4.8e+12", "log10_rate_constant_per_s": {"rev-vdW-DF2": [12.3, 12.4, 12.5], "r²SCAN+rVV10": [12.5, 12.6, 12.6], "optB88-vdW": [11.7, 11.9, 12.1], "RPBE": [11.9, 12.0, 12.2], "range": [0.8, 0.7, 0.5], "range_without_RPBE": [0.8, 0.7, 0.5]}}, "backward": {"rev-vdW-DF2_zero_point_change_to_the_top_eV": 0.02, "rev-vdW-DF2_prefactor_over_the_top_at_300_°C_per_s": "1.2e+13", "log10_rate_constant_per_s": {"rev-vdW-DF2": [-0.1, 2.2, 3.9], "r²SCAN+rVV10": [-1.8, 0.8, 2.7], "optB88-vdW": [1.0, 3.2, 4.7], "RPBE": [0.4, 2.6, 4.2], "range": [2.8, 2.4, 2.0], "range_without_RPBE": [2.8, 2.4, 2.0]}}}, "in_rev-vdW-DF2": {"apart": {"SiH2OC(CH3)(CHC(CH3)(O))*": "O to 1 Pt; C to 1 Pt (×2); Si to 1 Pt", "SiHOC(CH3)(CHC(CH3)(O))*": "O to 1 Pt; C to 1 Pt (×2); Si to 3 Pt", "H*": "H to 3 Pt"}, "along_the_path": {"before": {"eV_against_the_top_on_the_structures_mesh": -0.08, "parting_Si15–H17_Å": 1.49, "bonded": "O to 1 Pt; C to 1 Pt (×2); Si to 1 Pt"}, "top": {"eV_against_the_top_on_the_structures_mesh": 0.0, "parting_Si15–H17_Å": 1.53, "bonded": "O to 1 Pt; C to 1 Pt (×2); Si to 2 Pt"}, "after": {"eV_against_the_top_on_the_structures_mesh": -1.01, "parting_Si15–H17_Å": 2.86, "bonded": "O to 1 Pt; C to 1 Pt (×2); Si to 3 Pt; H to 1 Pt"}}, "at_the_top": {"bonds_to_the_slab_Å": {"O6–Pt(s)": [2.18], "C7–Pt(s)": [2.13], "C9–Pt(s)": [2.12], "Si15–Pt(s)": [2.29, 2.92]}, "own_bonds_Å": {"C1–C5": 1.5, "C5–O6": 1.26, "C5–C7": 1.47, "C7–C9": 1.52, "C9–C10": 1.52, "C9–O14": 1.42, "O14–Si15": 1.7, "Si15–H16": 1.5, "Si15–H17": 1.53}, "bader_charge_e": 0.55, "bader_charges_e": {"C1": 0.01, "C5": 0.83, "O6": -1.05, "C7": -0.06, "C9": 0.45, "C10": 0.02, "O14": -1.29, "Si15": 2.6}, "work_function_eV": {"clean": 5.95, "with_it": 4.9}, "d_band_centre_of_the_bonded_atoms_when_clean_eV": -2.18, "largest_move_of_a_slab_atom_Å": 0.17, "wavenumbers_cm-1": "155i 49 86 96 110 129 194 209 218 234 262 278 283 337 375 441 480 507 588 599 652 699 726 799 880 916 922 954 972 987 1019 1065 1133 1171 1310 1335 1347 1393 1416 1419 1424 1485 1896 2103 2908 2936 2998 3000 3001 3048 3056", "structure_Å": "C1 0.00 0.00 3.59; H2 0.14 0.45 4.58; H3 0.34 -1.04 3.61; H4 -1.07 0.05 3.36; C5 0.78 0.79 2.58; O6 1.88 0.33 2.19; C7 0.24 2.09 2.14; H8 -0.71 2.34 2.65; C9 1.17 3.30 2.16; C10 2.37 3.25 3.09; H11 3.02 2.40 2.87; H12 2.01 3.18 4.13; H13 2.96 4.17 2.99; O14 0.34 4.41 2.47; Si15 0.68 6.04 2.13; H16 1.57 6.59 3.20; H17 -0.68 6.72 2.29; Pt(s) 2.28 0.57 0.06; Pt(s) -0.33 1.68 0.13; Pt(s) 1.88 3.38 0.16; Pt(s) 1.62 6.17 0.04; Pt(s) -0.99 7.27 0.07"}}, "run_times": ["a search for a fragment's poses with the learned potential PET-MAD (93 atoms): 2,184 s on 16 vCPUs (Intel Xeon).", "a search for a step's saddles with the learned potential PET-MAD (93 atoms): 1,170 s on 16 vCPUs (Intel Xeon).", "rev-vdW-DF2 search for a saddle and its ends in our DFT code, with the learned potential PET-MAD choosing the steps, 2 runs (93 atoms): 872 to 2,913 s each on 16 vCPUs (AMD EPYC, Intel Xeon).", "rev-vdW-DF2 relaxation of a slab in our DFT code (76 atoms): 85 s on 16 vCPUs (Intel Xeon).", "rev-vdW-DF2 single point on a slab in our DFT code, with a search for lower electronic states, 3 runs (76 to 93 atoms): 26 to 482 s each on 16 vCPUs (AMD EPYC).", "r²SCAN+rVV10 single point on a slab in our DFT code, with a search for lower electronic states, 2 runs (76 to 93 atoms): 201 to 286 s each on 16 vCPUs (AMD EPYC).", "optB88-vdW single point on a slab in our DFT code, with a search for lower electronic states, 2 runs (76 to 93 atoms): 106 to 153 s each on 16 vCPUs (AMD EPYC, Intel Xeon).", "RPBE single point on a slab in our DFT code, with a search for lower electronic states, 2 runs (76 to 93 atoms): 88 to 110 s each on 16 vCPUs (Intel Xeon).", "searches for saddles and their ends with a learned potential, and not DFT (93 atoms): 29 s on one shared H100.", "rev-vdW-DF2 force constants of an adsorbate by finite differences in our DFT code, 3 runs (93 atoms): 757 to 1,147 s each on 16 vCPUs (AMD EPYC, Intel Xeon)."]}